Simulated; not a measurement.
{"formula": "Ra2Mg(BO3)2", "space_group": "R-3m", "property": "relaxed structure and formation energy", "method": {"name": "r²SCAN", "program": "dft", "known_error": "On oxides and halides in our tests, it missed measured formation enthalpies by 0.07 eV per atom and volumes by 1% on average."}, "notes": ["A learned potential took the relaxation's first steps, and DFT finished it. No distortion of lower symmetry was looked for, except any that an order of spins or orbitals brings, so the crystal may be unstable against one.", "The values with spin–orbit coupling rest on a further run, with no atom moved. All the others leave it out.", "The hull is built from a list of measured and predicted phases of these elements, in the same method. Most of those were relaxed by a learned potential and then loosely by DFT, which in a few left the potential's cell as it was.", "The formation energy is relative to bcc Ra, hcp Mg, α-rhombohedral B and O₂ molecules.", "Our list of phases has no other structure of this formula, so none was compared.", "Nearly all the compounds of Ra from which the hull is built are copies of like elements' compounds, so a missing competing phase is likelier than usual.", "Radium has no stable isotope, so this crystal is radioactive.", "The gap in r²SCAN is typically 20 to 30% too narrow, by our tests."], "values": {"formation_energy_eV_per_atom": -2.928, "energy_above_hull_meV_per_atom": 0, "cohesive_energy_eV_per_atom": 6.03, "band_gap_eV": 5.12, "gap_is_direct": true, "least_direct_gap_eV": 5.12, "density_g_per_cm3": 6.78, "volume_Å3_per_atom": 13.22, "magnetic_order": "none", "formation_energy_with_spin_orbit_eV_per_atom": -2.928, "band_gap_with_spin_orbit_eV": 5.13, "least_direct_gap_with_spin_orbit_eV": 5.13, "dimensions_of_bonding": 3, "is_polar": false, "nearest_neighbours_Å": {"B–O": 1.39, "Mg–O": 2.15, "Ra–O": 2.79}, "neighbours": {"Ra": "12 O (6 at 2.79, 3 at 3.12 and 3 at 3.40 Å) [distorted RaO₁₂ cuboctahedron]", "Mg": "6 O at 2.15 Å [MgO₆ octahedron]", "B": "3 O at 1.39 Å", "O": "1 B at 1.39 Å, 1 Mg at 2.15 Å and 4 Ra (2 at 2.79, 1 at 3.12 and 1 at 3.40 Å)"}, "shortest_distances_of_other_pairs_Å": {"Ra–B": 3.11, "Ra–Mg": 3.65, "Ra–Ra": 3.71}, "lowest_mixture_of_other_formulas": [{"formula": "Ra2B2O5", "space_group": "P2_1/c", "share_of_atoms": 0.818, "formation_energy_eV_per_atom": -2.891, "structure_is_by_analogy": true}, {"formula": "MgO", "space_group": "Fm-3m", "share_of_atoms": 0.182, "formation_energy_eV_per_atom": -2.973, "structure_is_from": "the Materials Project"}], "energy_above_that_mixture_meV_per_atom": -22}, "structure": {"cell": {"a": 5.435, "c": 17.055}, "sites": [["Ra", "6c", 0, 0, 0.2244], ["Mg", "3a", 0, 0, 0], ["B", "6c", 0, 0, 0.4071], ["O", "18h", 0.1476, 0.8524, 0.5937]], "relaxed_in": "r²SCAN", "before_relaxation": {"source": "a calculated one, made by putting other elements into a structure from the Materials Project or the Crystallography Open Database, with its cell estimated from like compounds, by learned potentials and a fit to DFT's volumes", "space_group": "R-3m", "cell": {"a": 5.516, "c": 17.078}, "sites": [["Ra", "6c", 0, 0, 0.2243], ["Mg", "3a", 0, 0, 0], ["B", "6c", 0, 0, 0.4074], ["O", "18h", 0.1462, 0.8538, 0.5946]]}}, "notes_on_the_results": {"notes": ["Through its 12 O, Ra shares faces with 6 Ra, 4 Mg and 1 B, edges with 3 B, and corners with 12 Ra and 3 B. Through its 6 O, Mg shares faces with 8 Ra, and corners with 6 B. Through its 3 O, B shares a face with 1 Ra, edges with 3 Ra, and corners with 3 Ra and 3 Mg.", "The relaxed crystal is itself among the listed phases, one built by analogy with a form of Ba₂MgB₂O₆.", "No moments survive from a start with parallel spins.", "The band gap is direct, at Γ."]}, "run_times": {"relaxation_and_ground_state": ["The learned potential PET-MAD, first guess at the structure, which DFT may not use (11 atoms): 14 s on 4 vCPUs (AMD EPYC).", "r²SCAN single point, 3 runs (11 atoms): from 7 s (50 k-points) to 21 s (108 k-points, spin-polarised) on 4 vCPUs (Intel Xeon), summing to 45 s.", "r²SCAN relaxation (11 atoms, 108 k-points, 9 steps): 57 s on 4 vCPUs (Intel Xeon).", "r²SCAN single point with band energies, 2 runs (11 atoms, 108 k-points): 9 s (bands at 3 k-points) and 17 s (bands at 60 k-points) on 4 vCPUs (Intel Xeon).", "r²SCAN+SOC single point with band energies (11 atoms, 50 k-points, bands at 8 k-points): 44 s on 4 vCPUs (Intel Xeon).", "Together these used 12 vCPU-minutes."]}}